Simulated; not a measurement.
{"formula": "AlN", "space_group": "P6_3mc", "property": "point defect", "of": {"defect": "interstitial Al"}, "method": {"name": "DD-RSH-CAM supercell at one k-point, with the atoms held where r²SCAN left them after a search in PBEsol, and corrected for its size", "program": "VASP 6.6.1, with our DFT code for the band gap and the permittivities, and pydefect 0.10.1 for the correction", "known_error": "This sort of defect wasn't checked systematically, but donors' levels deeper than 0.1 eV were 0.4 eV from measured ones on average, and anion vacancies' 0.2 eV."}, "notes": ["Charges from +3 to +1 were calculated, in a supercell of 96 atoms whose images lie 10.0 Å apart. There, at one mean-value k-point, away from Γ, VASP relaxed eleven defect structures with PBEsol, and then, with r²SCAN, the best at each charge that the defect held. A relaxation stops, often at its first step in the second functional, once it is predicted to gain under 4 meV more in the first or 8 meV in the second, and that gain is counted. One that runs out of steps may have up to 50 meV left. The size correction (after Kumagai and Oba) uses a static permittivity of 7.9 to 8.5 by axis.", "Only its likeliest places were calculated, so a lower one may have been missed. Only the nearest neighbours are listed, so longer bonds may be left out.", "The remaining notes are on the crystal's structure and ground state.", "A crystal with this formula and space group has been made, but this one began from another, predicted structure, and needn't have the same arrangement of atoms.", "The gap in r²SCAN is typically 20 to 30% too narrow, by our tests."], "caution": "Some of these results are doubtful; see the notes after them.", "structure": {"cell": {"a": 3.097, "c": 10.034}, "sites": [["Al", "2a", 0, 0, 0], ["Al", "2b", "1/3", "2/3", 0.2489], ["N", "2a", 0, 0, 0.3105], ["N", "2b", "1/3", "2/3", 0.0605]], "relaxed_in": "r²SCAN", "starting_structure": "a calculated one from the Open Quantum Materials Database"}, "values": {"host_band_gap_eV": 6.33, "stable_charges": null, "transition_levels": [{"charges": "+3/+1", "above_valence_band_eV": null, "below_conduction_band_eV": null}, {"charges": "+1/0", "above_valence_band_eV": null, "below_conduction_band_eV": null}]}, "ground_state": {"method": "r²SCAN", "program": "our DFT code", "energy_above_hull_meV_per_atom": 13, "magnetic_order": "none"}, "notes_on_the_results": {"notes": ["VASP then ran DD-RSH-CAM on two of the defect's structures and on the perfect cell, with the atoms held. Those are the states that were stable in r²SCAN or might become so, and the hybrid hasn't tested any other charge. The valence-band top is the perfect cell's highest level, moved by r²SCAN's step from its k-point to the true top, and the gap of 6.3 eV is DD-RSH-CAM's by our DFT code. DD-RSH-CAM's share of exact exchange falls from 100% at short range to 24% at long range, which is the inverse of the crystal's electronic permittivity, and is half way between at 0.3 Å.", "The study in r²SCAN has these doubts. No charge more negative than +1 was calculated. The defect may rearrange again to take more carriers, so which of those are stable isn't known. The hybrid ran only on its structures, so a level beside a charge of 0 isn't settled here either.", "As the Fermi level rises through the gap, the defect's charge seems to go from +3 to +1, then 0. (+3/+1) isn't settled: at a charge of +2, the search for a trapped electron found only one that has at most a quarter of its orbital on any one atom, and whose depth this method can't give. Whatever that state's energy, the charges +3 and +1 cross 4.68 eV above the valence-band top and 1.65 eV below the conduction-band bottom. The charge of +1 may not be stable at all, since the state at a charge of +2 may lie lower. (+1/0) is shallow: no supercell had that charge, and a hydrogen-like model with a calculated band mass of 0.45 free-electron masses binds it by roughly 0.093 eV. No negative state was found to be stable in the gap.", "Counting from the valence-band top, the study from r²SCAN's energies, in HSE06's gap of 5.3 eV, has (+3/+1) unsettled at 4.08 eV; (+1/0) shallow, about 0.093 eV from the conduction-band bottom by a hydrogen-like model. Not all of that study's levels are settled.", "At a charge of +3, it has 4 N at 1.81 Å. At a charge of +1, it has 3 N at 1.84 Å.", "No run was made at a charge of 0, so a deeper state there isn't ruled out. No run was made at a negative charge, since the search stops where PBEsol shows no level of the defect's own for more electrons, so such a state isn't ruled out.", "The remaining notes are on the crystal's structure and ground state.", "The crystal lies 13 meV per atom above another structure of this formula, a measured one (COD 9008860) in space group P6_3mc too but with its atoms arranged differently."]}, "run_times": {"this_property": ["Our DFT code, r²SCAN DFPT permittivity and Born charges with their ground state (8 atoms, 192 k-points, further k-points of its own for the field's response): 13 s on 4 vCPUs (AMD EPYC).", "Our DFT code, RPA@r²SCAN dielectric matrix at one q-point with its ground state (8 atoms, 9 k-points, 748 empty bands, 150 eV screening cutoff): 13 s on 4 vCPUs (AMD EPYC).", "Our DFT code, DD-RSH-CAM single point (8 atoms, 72 k-points): 6 s on 16 vCPUs (AMD EPYC).", "Our DFT code, r²SCAN single point (8 atoms, 192 k-points): 7 s on 4 vCPUs (AMD EPYC).", "Our DFT code, HSE06 single point (8 atoms, 72 k-points): 8 s on 16 vCPUs (AMD EPYC).", "Our DFT code, r²SCAN single point with band energies (8 atoms, 300 k-points, bands at 4 k-points): 7 s on 4 vCPUs (AMD EPYC).", "Our DFT code, r²SCAN DFPT Γ-point phonons, permittivity and Born charges with their ground state (8 atoms, 192 k-points, further k-points of its own for the field's response): 11 s on 16 vCPUs (AMD EPYC).", "pydefect, finite-size charge corrections, 21 runs: 2 to 3 s each on 4 vCPUs (AMD EPYC), summing to 49 s.", "Its runs, timed or not, include those on the perfect crystal, and the semilocal search for the defect's structures."]}}